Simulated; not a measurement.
{"formula": "CaPtSn", "space_group": "Pnma", "property": "vacancy", "of": {"defect": "Ca vacancy", "charge": 0}, "method": {"name": "r²SCAN supercell, relaxed in a fixed cell", "program": "dft", "known_error": "In 25 pure metals the vacancy's energy was 0.3 eV from the measured one on average and up to 1.1 eV off; no alloy or metallic compound was checked, and of magnetic compounds only two oxides, whose O vacancies were 0.3 and 0.9 eV too high."}, "notes": ["It is in a supercell of 48 atoms that repeats every 10.8 Å.", "In the compound the chemical potential of Ca is at most its element's, and wherever it is lower, the vacancy costs less by as much.", "The values leave out spin–orbit coupling."], "structure": {"cell": {"a": 7.352, "b": 4.607, "c": 7.93}, "sites": [["Ca", "4c", 0.0186, 0.25, 0.187], ["Pt", "4c", 0.2909, 0.25, 0.8961], ["Sn", "4c", 0.1681, 0.25, 0.5755]], "relaxed_in": "r²SCAN", "starting_structure": "a calculated one from the Materials Project"}, "values": {"formation_energy_with_its_atom_put_in_its_element_eV": 2.99, "the_same_with_no_atom_moved_eV": 3.24, "element_as": "fcc Ca (space group Fm-3m)", "change_of_net_moment_muB": 0.0}, "ground_state": {"method": "r²SCAN", "program": "dft", "energy_above_hull_meV_per_atom": 0, "magnetic_order": "none"}, "notes_on_the_results": {"notes": ["Relaxing moves the nearest atoms: 5 Pt by 0.08 Å outwards on average; 6 Sn by 0.02 to 0.16 Å inwards.", "A learned potential (PET-OMat) gave DFT its first guess, and found no other low minimum by pushing the atoms around this vacancy."]}, "run_times": {"this_property": ["The learned potential PET-OMat, relaxations of a supercell with a vacancy (47 atoms, 1 defect position): 36 s on 16 vCPUs (AMD EPYC).", "r²SCAN relaxation in a fixed cell (47 atoms, 16 k-points, 4 steps): 29 s on 16 vCPUs (AMD EPYC).", "r²SCAN relaxation in a fixed cell (48 atoms, 16 k-points, 4 steps): 4.6 min on 4 vCPUs (Intel Xeon Platinum 8124M).", "r²SCAN single point, 5 runs: from 15 s (12 atoms, 64 k-points) to 2.6 min (47 atoms, 16 k-points) on 4 vCPUs, summing to 8.4 min.", "r²SCAN single point (47 atoms, 128 k-points): 2.5 min on 16 vCPUs (Intel Xeon).", "Together these used 1.8 vCPU-hours.", "Its runs, timed or not, include those on the perfect crystal, but not any shared ones behind its element's energy."]}}